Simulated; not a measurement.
{"formula": "HoYN2", "space_group": "R-3m", "property": "Bader charges", "method": {"name": "r²SCAN, with Bader's analysis of the density", "program": "our DFT code", "known_error": "In our tests on ten compounds of lanthanides with 4f in the core, our DFT code's charge on the lanthanide was 0.03 to 0.08 e higher than VASP's, and no other element's differed by more."}, "notes": ["A Bader charge is not an oxidation state: in a salt it's usually smaller, and in an alloy it also counts how the atoms share the space.", "Our own script averages the atoms' charges, and gives any maximum of the density on a bond between two like atoms of a non-metal or metalloid to those atoms.", "The remaining notes are on the crystal's structure and ground state.", "Ho is calculated as trivalent, with its 4f electrons held in the core, so their moment and levels are left out. Its PAW file is pslibrary's, regenerated with an added f projector that was set by agreement with VASP."], "caution": "The crystal's structure or ground state is in some doubt; see the notes after the results.", "values": {"mean_charges_e": {"Ho": 1.9, "Y": 1.96, "N": -1.93}, "mean_basin_volumes_Å3": {"Ho": 13.6, "Y": 12.9, "N": 15.7}}, "structure": {"cell": {"a": 3.446, "c": 16.885}, "sites": [["Ho", "3a", 0, 0, 0], ["Y", "3b", 0, 0, 0.5], ["N", "6c", 0, 0, 0.2507]], "relaxed_in": "r²SCAN", "starting_structure": "a calculated one from the Alexandria database"}, "ground_state": {"method": "r²SCAN", "program": "our DFT code", "energy_above_hull_meV_per_atom": 2, "magnetic_order_without_4f_moments": "none"}, "notes_on_the_results": {"notes": ["The remaining notes are on the crystal's structure and ground state.", "In r²SCAN, a gap as narrow as this crystal's is often half the real one, or less."]}, "run_times": {"this_property": ["Our DFT code, r²SCAN single point with Bader charges (4 atoms, 864 k-points): 3 s on 4 vCPUs (AMD EPYC)."]}}